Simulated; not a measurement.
{"formula": "C14H18Ag2Br4N2", "space_group": "P2_1/c", "property": "band gap under pressure", "method": {"name": "r²SCAN+rVV10, from cells of slightly less and more volume with the shape and atoms relaxed, at 0 K", "program": "dft", "known_error": "In our tests of r²SCAN on nine mostly stiff crystals without moments, the gap's dE/d ln V was on average 1.0 eV from the measured one and its dE/dP 7 meV per GPa, though a soft crystal's error per GPa can be many times that."}, "notes": ["Its molecules, chains or layers are only weakly bound to one another, so the modulus, and any slope per GPa, is rough.", "The remaining notes are on the crystal's structure and ground state.", "r²SCAN+rVV10 puts Cu's and Ag's filled d levels too high, so such a compound's gap is typically 0.6 to 1.1 eV too narrow, and can close."], "caution": "Some of these results are doubtful; see the notes after them.", "values": {"gap_slope_with_pressure_meV_per_GPa": 109, "gap_slope_with_log_volume_eV": -1.31, "least_direct_gap_slope_with_log_volume_eV": null, "hydrostatic_bulk_modulus_GPa": 12.0}, "structure": {"cell": {"a": 8.857, "b": 16.154, "c": 6.846, "beta": 98.35}, "sites": [["Ag", "4e", 0.2261, 0.2469, 0.0989], ["C", "4e", 0.0431, 0.5564, 0.746], ["C", "4e", 0.0747, 0.5162, 0.5562], ["C", "4e", 0.2264, 0.6654, 0.848], ["C", "4e", 0.2645, 0.5346, 0.997], ["C", "4e", 0.3552, 0.6957, 0.9627], ["C", "4e", 0.3923, 0.5626, 0.1179], ["C", "4e", 0.439, 0.644, 0.0999], ["N", "4e", 0.184, 0.5862, 0.8666], ["H", "4e", 0.0081, 0.0113, 0.665], ["H", "4e", 0.0339, 0.1092, 0.782], ["H", "4e", 0.125, 0.5616, 0.4659], ["H", "4e", 0.1556, 0.0348, 0.0897], ["H", "4e", 0.1522, 0.703, 0.7435], ["H", "4e", 0.2225, 0.0285, 0.5001], ["H", "4e", 0.389, 0.7595, 0.9473], ["H", "4e", 0.4525, 0.5205, 0.2251], ["H", "4e", 0.4603, 0.1673, 0.3071], ["Br", "4e", 0.039, 0.1677, 0.3214], ["Br", "4e", 0.3677, 0.1444, 0.8697]], "relaxed_in": "r²SCAN+rVV10", "starting_structure": "a measured one from the Crystallography Open Database"}, "ground_state": {"method": "r²SCAN+rVV10", "program": "dft", "energy_above_hull_meV_per_atom": 157, "band_gap_eV": 2.07, "magnetic_order": "none"}, "notes_on_the_results": {"notes": ["With 2% less and more volume (steps of 0.02 in ln V), and the shape and atoms relaxed, the pressure changes by +0.25 and −0.23 GPa, which is a bulk modulus of 12.0 GPa. Each 1% of volume changes a by 0.80%, b by −0.04% and c by 0.31%, and the angles too.", "The r²SCAN+rVV10 gap changes by +26 meV when squeezed and by −26 meV when stretched, so dE/d ln V is −1.31 eV and dE/dP is 109.4 meV per GPa.", "The least direct gap changes by +23 meV when squeezed and by −33 meV when stretched. Those make no single slope. The squeezed side alone gives a dE/d ln V of −1.15 eV and the stretched side −1.63, and neither counts as a result.", "The remaining notes are on the crystal's structure and ground state.", "Its volume ends 5% smaller than in the measured structure from which it began. The calculation leaves out thermal and zero-point expansion."]}, "run_times": {"this_property": ["r²SCAN+rVV10 relaxation in a fixed cell, 7 runs (80 atoms, 48 k-points): from 35 s (1 step) to 4.3 min (7 steps) on 16 vCPUs, summing to 17 min.", "r²SCAN+rVV10 single point with band energies, 3 runs (80 atoms, 12 k-points, bands at 34 k-points): 29 to 46 s each on 16 vCPUs (Intel Xeon), summing to 2.0 min.", "Together these used 5.1 vCPU-hours."]}}